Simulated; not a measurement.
{"series": "Competing phases: rutile TiO₂ with n times 1 Bi for Ti and 1 interstitial H, in the lowest arrangement found, stress-free", "what_changes": "the share", "about": "These values are gathered from the members' own records, and the series may have further members that aren't given here. A pair of members is compared in the methods that have both. The methods disagree on it if two put it in opposite orders, each by more than any stated margin, and it's otherwise too close to tell if one is within that margin. Signs are counted likewise. A percentage is null where the mean size is within the margin. Agreement between methods doesn't show that they're right.", "quantities": [{"quantity": "the anatase phase's energy over the rutile one's, in meV per formula unit", "methods_and_checks": [{"for": ["n = 0"], "about": "DFT in VASP at 0 K, in small ordered cells, from structures that the learned potential PET-MAD proposed. Each functional has its own relaxations, but for HSE06, which is on the r²SCAN+rVV10 structures. Of the checks against measurements that bear on such cells, r²SCAN+rVV10 passed none and missed 1, as the members' records say. Every method here puts undoped anatase, brookite and α-PbO₂-type TiO₂ below rutile, though all three are measured to lie above it."}, {"for": ["n = 1 in 16 formula units, Ti₁₅BiHO₃₂", "n = 1 in 8 formula units, Ti₇BiHO₁₆"], "about": "DFT in VASP at 0 K, in small ordered cells, from structures that the learned potential PET-MAD proposed. Each functional has its own relaxations, but for HSE06, which is on the r²SCAN+rVV10 structures. Of the checks against measurements that bear on such cells, r²SCAN+rVV10 passed none and missed 1, as the members' records say. A doped cell is one arrangement in one shape of cell, either of which can decide the sign of a change. Every method here puts undoped anatase, brookite and α-PbO₂-type TiO₂ below rutile, though all three are measured to lie above it."}], "members": [{"member": "n = 0", "r²SCAN+rVV10": -4.3, "PBEsol": -62.8, "LDA": -34.6, "HSE06": -91.3}, {"member": "n = 1 in 16 formula units, Ti₁₅BiHO₃₂", "r²SCAN+rVV10": 18.3, "PBEsol": -40.0, "LDA": -8.2, "HSE06": -76.2}, {"member": "n = 1 in 8 formula units, Ti₇BiHO₁₆", "r²SCAN+rVV10": -6.1, "PBEsol": -47.5, "LDA": -35.1, "HSE06": -75.0}], "agreement": {"margin": 1.5, "all methods": {"on_each_member's_sign": {"agree": 2, "disagree": 1}, "on_each_pair's_order": {"agree": 1, "disagree": 1, "too_close_to_tell": 1}}, "PBEsol against r²SCAN+rVV10": {"on_each_member's_sign": {"agree": 2, "disagree": 1}, "on_each_pair's_order": {"agree": 2, "disagree": 1}, "mean_difference": -52.7, "mean_absolute_difference_as_percent_of_the_mean_size": 551.2, "mean_absolute_difference_in_changes_between_members_as_percent_of_their_mean_size": 70.1}, "LDA against r²SCAN+rVV10": {"on_each_member's_sign": {"agree": 2, "disagree": 1}, "on_each_pair's_order": {"agree": 2, "disagree": 0, "too_close_to_tell": 1}, "mean_difference": -28.6, "mean_absolute_difference_as_percent_of_the_mean_size": 299.0, "mean_absolute_difference_in_changes_between_members_as_percent_of_their_mean_size": 15.6}, "HSE06 against r²SCAN+rVV10": {"on_each_member's_sign": {"agree": 2, "disagree": 1}, "on_each_pair's_order": {"agree": 1, "disagree": 1, "too_close_to_tell": 1}, "mean_difference": -83.5, "mean_absolute_difference_as_percent_of_the_mean_size": 872.5, "mean_absolute_difference_in_changes_between_members_as_percent_of_their_mean_size": 104.9}}}]}